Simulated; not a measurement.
{"material": "amorphous Ti₀.₇Hf₀.₃O₂ on Ge", "family": "amorphous insulators on silicon, germanium and other cubic channels", "design": {"channel": "Ge", "host": "Ti", "guest": "Hf", "share": 0.3, "nitrogen": 0}, "what": "one cell of amorphous Ti₀.₇Hf₀.₃O₂", "formula": "Hf10Ti24O68", "method": "Quenched from the melt with the learned potential PET-MAD, which also gave the vibrations, and relaxed with its cell in r²SCAN (our DFT code). The gap with vibrations is from one snapshot, so its difference from the gap at rest is noisy. A gap is at Γ. It passes over one filled level for every 20 anions, and up to as many empty ones that are spread over fewer than ten atoms. The number of empty levels that are passed over is 1 in r²SCAN, 1 in HSE06, and in dielectric-dependent PBE0 1 at rest and 3 in the snapshot. So those four gaps may not all end on the same level. With 1 empty level passed over in each, and the same filled ones, the gaps would be 3.46, 4.64, 5.19 and 4.90 eV. Our DFT code is version 0.2.0, and VASP is version 6.6.1, in our patched build r10. PET-MAD gives forces in two ways, as the gradient of its energy and by a quicker direct prediction, which needn't agree with it. This cell was quenched with the gradient, and the glasses in the method's own check against measurements with the direct forces. The optical permittivity is from r²SCAN in VASP.", "check_against_measurements": {"summary": "This method failed its check, against internal photoemission from one group on 12 channels and photoemission from seven groups on silicon. Between channels, a change in the insulator's conduction edge over the channel's valence edge was 0.68 eV off (root mean square), where 0.5 was allowed and predicting no change gives 0.70. A change of insulator was 0.69 eV off for electrons, against 0.64, and 0.87 for holes, against 0.92. Without silica, both were about twice as far off as predicting no change. Against internal photoemission, the conduction edges of insulators other than silica lay 0.5 eV too low on silicon, on average, and 0.5 eV too high on germanium. Barriers for holes were 0.7 eV too high on average, and Al₂O₃'s and HfO₂'s on silicon 0.9 to 2.3 eV too high. Nine of the alloy channels weren't compared, SiGe among them. The channel's gap, which the barrier for electrons subtracts, is unchecked, as are the density, the permittivity and the bonds.", "properties": {}}, "caveats": ["By our own rule, a cell is partly crystallised if its cations' strongest Bragg peak is over half a perfect crystal's. Glassy ones have 0.15 to 0.4 of it, and some lie between.", "The hybrid's gaps of these glasses can miss those of real films by about 2 eV either way. Silica's is 9.9 eV against a measured 8.9 (Afanas'ev and Stesmans, 2000)."], "quench_ps": 14.1, "partly_crystallised": false, "density_g_cm3": 4.922, "optical_permittivity_zz": 4.41, "gap_ev": {"r2scan": 3.462, "hse06": 4.639, "dielectric_dependent_pbe0": 5.187, "dielectric_dependent_pbe0_with_vibrations": 5.024}, "cations": {"Hf": {"anions_around": 6.4, "median_bond_angstrom": 2.091}, "Ti": {"anions_around": 5.25, "median_bond_angstrom": 1.907}}, "largest_force_left_ev_angstrom": 0.039, "structure_from_learned_potential": {"lattice_angstrom": [[11.109, 0.0, 0.0], [0.0, 11.109, 0.0], [0.0, 0.0, 11.109]], "sites_fractional": [["O", 0.1715, 0.7261, 0.9798], ["Hf", 0.0874, 0.0913, 0.2643], ["Ti", 0.2334, 0.278, 0.3883], ["Ti", 0.7685, 0.2548, 0.8438], ["O", 0.6154, 0.696, 0.246], ["O", 0.1424, 0.4485, 0.7844], ["O", 0.9434, 0.7949, 0.925], ["Ti", 0.4319, 0.5094, 0.0417], ["Hf", 0.5283, 0.852, 0.9008], ["Ti", 0.4838, 0.892, 0.6035], ["O", 0.3866, 0.2078, 0.0126], ["O", 0.2063, 0.2463, 0.211], ["Ti", 0.9937, 0.1574, 0.956], ["Ti", 0.2395, 0.8364, 0.109], ["O", 0.1416, 0.5944, 0.5061], ["O", 0.6584, 0.7132, 0.8103], ["O", 0.4515, 0.4014, 0.1704], ["O", 0.9839, 0.9649, 0.339], ["Ti", 0.1798, 0.4749, 0.6204], ["O", 0.885, 0.7035, 0.1368], ["Ti", 0.8964, 0.8931, 0.4499], ["Hf", 0.3317, 0.941, 0.3841], ["O", 0.8346, 0.8884, 0.7351], ["O", 0.6294, 0.1786, 0.1288], ["O", 0.5184, 0.945, 0.2149], ["O", 0.5658, 0.2676, 0.6189], ["O", 0.5974, 0.9919, 0.6462], ["O", 0.7693, 0.4191, 0.7755], ["O", 0.3842, 0.5939, 0.8849], ["Ti", 0.5432, 0.1657, 0.9937], ["O", 0.5156, 0.7124, 0.5841], ["O", 0.7844, 0.1435, 0.73], ["Ti", 0.967, 0.2922, 0.5201], ["O", 0.5069, 0.8654, 0.4254], ["O", 0.2667, 0.453, 0.0086], ["O", 0.4254, 0.8186, 0.7568], ["O", 0.9618, 0.732, 0.4785], ["Ti", 0.7891, 0.1408, 0.1471], ["O", 0.6177, 0.7763, 0.0394], ["O", 0.2245, 0.6436, 0.7181], ["O", 0.6126, 0.0932, 0.4081], ["O", 0.1732, 0.3379, 0.5353], ["Ti", 0.428, 0.4541, 0.3255], ["O", 0.5497, 0.5042, 0.7135], ["O", 0.1415, 0.2271, 0.969], ["O", 0.2558, 0.117, 0.3943], ["Hf", 0.6819, 0.1391, 0.5672], ["O", 0.2587, 0.4655, 0.3195], ["O", 0.4095, 0.6324, 0.1278], ["Hf", 0.2418, 0.6501, 0.348], ["O", 0.9832, 0.1076, 0.1165], ["O", 0.9364, 0.3056, 0.8801], ["Ti", 0.6418, 0.9588, 0.3295], ["O", 0.8128, 0.1526, 0.9762], ["O", 0.3995, 0.3259, 0.432], ["O", 0.1476, 0.8533, 0.7544], ["O", 0.9772, 0.442, 0.6269], ["O", 0.5611, 0.0198, 0.9201], ["O", 0.0506, 0.2337, 0.3795], ["Ti", 0.2558, 0.2892, 0.061], ["O", 0.8139, 0.5872, 0.9181], ["O", 0.2129, 0.9635, 0.2344], ["O", 0.1656, 0.9503, 0.0176], ["O", 0.7655, 0.0023, 0.2278], ["O", 0.0028, 0.0343, 0.8454], ["Ti", 0.0267, 0.6406, 0.0947], ["Ti", 0.8853, 0.424, 0.2545], ["Ti", 0.5017, 0.4018, 0.5704], ["Ti", 0.2068, 0.5727, 0.8885], ["O", 0.571, 0.4799, 0.4425], ["O", 0.9255, 0.4627, 0.4101], ["Hf", 0.7263, 0.635, 0.0979], ["Ti", 0.6634, 0.5404, 0.8359], ["O", 0.942, 0.6523, 0.7057], ["Hf", 0.4121, 0.634, 0.7102], ["O", 0.1412, 0.7082, 0.2033], ["Hf", 0.9483, 0.4748, 0.8119], ["O", 0.751, 0.4974, 0.207], ["O", 0.3942, 0.8443, 0.028], ["Hf", 0.6063, 0.679, 0.4328], ["O", 0.6135, 0.2759, 0.8945], ["O", 0.0181, 0.9235, 0.5794], ["Ti", 0.9056, 0.5807, 0.5296], ["O", 0.0453, 0.5531, 0.9466], ["O", 0.8272, 0.0219, 0.5339], ["O", 0.2261, 0.8041, 0.4602], ["O", 0.8131, 0.2625, 0.5092], ["O", 0.7521, 0.6104, 0.5242], ["O", 0.8484, 0.2679, 0.2292], ["Ti", 0.494, 0.7903, 0.1674], ["O", 0.7366, 0.8325, 0.4097], ["O", 0.3553, 0.9745, 0.5607], ["O", 0.0025, 0.1735, 0.6305], ["Ti", 0.8382, 0.7511, 0.805], ["Ti", 0.9296, 0.0343, 0.6737], ["Hf", 0.1116, 0.7659, 0.5999], ["O", 0.0068, 0.4947, 0.1677], ["O", 0.3504, 0.4813, 0.6137], ["O", 0.343, 0.7958, 0.2566], ["O", 0.5985, 0.5258, 0.9874], ["O", 0.418, 0.6184, 0.377], ["Ti", 0.0824, 0.8788, 0.8948]]}, "structure_after_r2scan": {"lattice_angstrom": [[10.991, -0.089, 0.349], [-0.089, 11.045, -0.304], [0.349, -0.304, 11.196]], "sites_fractional": [["O", 0.1872, 0.6934, 0.0194], ["Hf", 0.0818, 0.0728, 0.2344], ["Ti", 0.2488, 0.2575, 0.3747], ["Ti", 0.7576, 0.2632, 0.849], ["O", 0.6293, 0.7192, 0.2513], ["O", 0.1367, 0.4455, 0.7783], ["O", 0.9031, 0.8285, 0.9371], ["Ti", 0.4362, 0.5058, 0.02], ["Hf", 0.5135, 0.8339, 0.9105], ["Ti", 0.4883, 0.8992, 0.6117], ["O", 0.3677, 0.168, 0.9921], ["O", 0.2222, 0.2197, 0.2049], ["Ti", 0.9826, 0.1905, 0.9644], ["Ti", 0.2289, 0.8244, 0.1358], ["O", 0.1388, 0.5952, 0.5214], ["O", 0.6537, 0.7202, 0.8071], ["O", 0.4218, 0.3755, 0.1221], ["O", 0.9771, 0.9565, 0.3246], ["Ti", 0.1833, 0.4727, 0.6197], ["O", 0.8942, 0.691, 0.1316], ["Ti", 0.9124, 0.892, 0.454], ["Hf", 0.3501, 0.9393, 0.3931], ["O", 0.8397, 0.897, 0.7305], ["O", 0.6021, 0.1689, 0.1328], ["O", 0.5035, 0.9391, 0.242], ["O", 0.5663, 0.2766, 0.5778], ["O", 0.6028, 0.0064, 0.6419], ["O", 0.7665, 0.4179, 0.7674], ["O", 0.3999, 0.6158, 0.8887], ["Ti", 0.5333, 0.151, 0.991], ["O", 0.5211, 0.7151, 0.5846], ["O", 0.7833, 0.1541, 0.73], ["Ti", 0.9884, 0.2813, 0.5208], ["O", 0.5206, 0.8611, 0.4363], ["O", 0.2743, 0.4473, 0.9791], ["O", 0.4237, 0.8246, 0.761], ["O", 0.9787, 0.738, 0.486], ["Ti", 0.7644, 0.1387, 0.1464], ["O", 0.6088, 0.7638, 0.0408], ["O", 0.2279, 0.6451, 0.7296], ["O", 0.6527, 0.0835, 0.3995], ["O", 0.178, 0.3405, 0.5172], ["Ti", 0.41, 0.4704, 0.2834], ["O", 0.5522, 0.5064, 0.7008], ["O", 0.1329, 0.2482, 0.9843], ["O", 0.3106, 0.1218, 0.4029], ["Hf", 0.6929, 0.1475, 0.563], ["O", 0.2484, 0.4748, 0.2901], ["O", 0.4402, 0.6022, 0.1492], ["Hf", 0.232, 0.6534, 0.3656], ["O", 0.9637, 0.1164, 0.1103], ["O", 0.922, 0.3277, 0.89], ["Ti", 0.6571, 0.9412, 0.3238], ["O", 0.7955, 0.1711, 0.9825], ["O", 0.4076, 0.3477, 0.3937], ["O", 0.1213, 0.8497, 0.7933], ["O", 0.979, 0.4446, 0.6181], ["O", 0.5655, 0.0002, 0.9258], ["O", 0.0677, 0.1997, 0.3768], ["Ti", 0.2723, 0.2836, 0.06], ["O", 0.811, 0.5999, 0.9046], ["O", 0.2208, 0.9598, 0.2575], ["O", 0.1249, 0.9324, 0.0645], ["O", 0.7531, 0.983, 0.1923], ["O", 0.9986, 0.0598, 0.8532], ["Ti", 0.0357, 0.6167, 0.1112], ["Ti", 0.8605, 0.4241, 0.25], ["Ti", 0.505, 0.4095, 0.5299], ["Ti", 0.207, 0.5713, 0.8927], ["O", 0.602, 0.4958, 0.4309], ["O", 0.9136, 0.4847, 0.3941], ["Hf", 0.731, 0.6363, 0.0854], ["Ti", 0.6597, 0.5419, 0.8164], ["O", 0.9512, 0.6633, 0.7099], ["Hf", 0.4163, 0.6357, 0.708], ["O", 0.1253, 0.7032, 0.2332], ["Hf", 0.9456, 0.4848, 0.8055], ["O", 0.735, 0.4957, 0.1851], ["O", 0.3845, 0.8358, 0.0504], ["Hf", 0.6249, 0.6824, 0.4373], ["O", 0.5951, 0.2654, 0.8914], ["O", 0.0373, 0.934, 0.5884], ["Ti", 0.9142, 0.5847, 0.5288], ["O", 0.0383, 0.5637, 0.9433], ["O", 0.8456, 0.027, 0.5392], ["O", 0.2363, 0.8043, 0.4828], ["O", 0.8317, 0.2641, 0.5075], ["O", 0.7621, 0.6307, 0.5439], ["O", 0.8197, 0.2661, 0.2419], ["Ti", 0.4936, 0.7829, 0.1789], ["O", 0.7572, 0.8334, 0.411], ["O", 0.3632, 0.9803, 0.57], ["O", 0.014, 0.1853, 0.6399], ["Ti", 0.8302, 0.7638, 0.8038], ["Ti", 0.9352, 0.0423, 0.6767], ["Hf", 0.1111, 0.7712, 0.6238], ["O", 0.9984, 0.4641, 0.1581], ["O", 0.3548, 0.4832, 0.605], ["O", 0.3369, 0.7793, 0.266], ["O", 0.603, 0.5147, 0.9703], ["O", 0.4107, 0.6091, 0.383], ["Ti", 0.0431, 0.9138, 0.9211]]}, "run_times": ["r²SCAN and HSE06 on the channel's crystal in our DFT code (8 atoms): 44 s on 16 vCPUs (Intel Xeon).", "melt and quench of the insulator on the channel with PET-MAD, 10 runs (233 atoms): 431 to 1,116 s each on 16 vCPUs (AMD EPYC, Intel Xeon).", "r²SCAN relaxation of the stack in our DFT code, 10 runs (233 atoms): 306 to 516 s each on 16 vCPUs (AMD EPYC, Intel Xeon).", "melt, quench and vibrations of the glass with PET-MAD, on its energy's gradient, 6 runs (102 atoms): 4,078 to 4,319 s each on 4 vCPUs (AMD EPYC).", "r²SCAN relaxation of the glass in our DFT code, 6 runs (102 atoms): 180 to 432 s each on 16 vCPUs (AMD EPYC).", "levels of the glass in our DFT code, once with HSE06 and twice with dielectric-dependent PBE0, 6 runs (102 atoms): 377 to 1,117 s each on 16 vCPUs (AMD EPYC, Intel Xeon)."]}